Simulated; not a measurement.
{"formula": "AgGe2SbTe4", "space_group": "Fmm2", "property": "Bader charges", "method": {"name": "r²SCAN+rVV10, with Bader's analysis of the density", "program": "our DFT code", "known_error": "In our tests on over 100 crystals, our DFT code's and VASP's mean charges of an element differed by 0.01 e in the median, and by about 0.3 e at most, in perchlorates, where our DFT code's match a calculation with all the electrons."}, "notes": ["A Bader charge is not an oxidation state: in a salt it's usually smaller, and in an alloy it also counts how the atoms share the space.", "Our own script averages the atoms' charges, and gives any maximum of the density on a bond between two like atoms of a non-metal or metalloid to those atoms.", "Electrons between the atoms, as in an electride, count as an atom's unless the density has a maximum there.", "The values leave out spin–orbit coupling.", "The remaining notes are on the crystal's structure and ground state.", "r²SCAN+rVV10 puts Cu's and Ag's filled d levels too high, so such a compound's gap is typically 0.6 to 1.1 eV too narrow, and can close."], "structure": {"cell": {"a": 8.433, "b": 12.033, "c": 8.742}, "sites": [["Ag", "4a", 0, 0, 0], ["Ge", "8b", 0.25, 0.25, 0.2328], ["Sb", "4a", 0, 0, 0.4901], ["Te", "8c", 0, 0.2452, 0.9448], ["Te", "8d", 0.2439, 0, 0.715]], "relaxed_in": "r²SCAN+rVV10", "starting_structure": "a calculated one from the Alexandria database"}, "values": {"mean_charges_e": {"Ag": 0.2, "Ge": 0.41, "Sb": 0.54, "Te": -0.39}, "mean_basin_volumes_Å3": {"Ag": 21.3, "Ge": 21.2, "Sb": 25.5, "Te": 33.1}}, "ground_state": {"method": "r²SCAN+rVV10", "program": "our DFT code", "energy_above_hull_meV_per_atom": 40, "magnetic_order": "none"}, "run_times": {"this_property": ["Our DFT code, r²SCAN+rVV10 single point with Bader charges (8 atoms, 400 k-points): 49 s on 4 vCPUs (AMD EPYC)."]}}